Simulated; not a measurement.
{"formula": "Ag4Au3In", "space_group": "C2/m", "property": "orbital make-up of the electronic states", "method": {"name": "r²SCAN, with Löwdin's projections of the states", "program": "our DFT code", "known_error": "In our tests on 61 crystals, our DFT code and VASP agreed within 0.05 eV on a centre and 1 point on a share nine times in ten, but another choice of orbitals often changes a share by 10 to 60% of itself, and typically moves a centre by 0.1 eV, or by 0.3 for an early metal's d and 0.7 for a metal's p."}, "notes": ["Our DFT code projects the states on free atoms' orbitals, made orthogonal by Löwdin's method, and our own script averages over energy, so counts and shares are approximate.", "A shell's centre is the mean energy of the middle 80% of its filled states, over all its element's atoms, and its marks are the means around their 10% and 90% points. Its count includes its share of the bonds, so a formally empty shell has one too.", "Energies are from the Fermi level, and states are counted down to −12 eV, or −17 for In 5s and In 5p. A shell may have gaps between its marks, so its centre is a mean and needn't be a level. Weight in a distant band can pull a mark far out, and the centre too.", "Densities of states are of both spins, and are converged to about 5%, except beside narrow peaks and in dips. Those at the Fermi level are averaged over about 0.1 eV, so beside a steep edge they take in its tail.", "These states are calculated without spin–orbit coupling, which would split Au 5d and In 5p."], "caution": "Some of these results are doubtful; see the notes after them.", "values": {"filled_shells": {"Ag 4d": {"electrons_per_atom": 9.9, "centre_eV": -4.87, "lower_mark_eV": -6.3, "upper_mark_eV": -3.4}, "Au 5d": {"electrons_per_atom": 9.8, "centre_eV": -4.46, "lower_mark_eV": -6.2, "upper_mark_eV": -2.7}, "In 5s": {"electrons_per_atom": 1.3, "centre_eV": -6.19, "lower_mark_eV": -9.2, "upper_mark_eV": -1.0}, "In 5p": {"electrons_per_atom": 2.5, "centre_eV": -3.94, "lower_mark_eV": -7.5, "upper_mark_eV": -0.7}}, "states_at_the_fermi_level_per_eV_per_atom": 0.27, "mean_states_per_eV_per_atom_in_ranges_from_the_fermi_level": {"−1.5 to 0 eV": 0.27, "−0.3 to 0 eV": 0.27, "0 to 0.3 eV": 0.27, "0 to 1.5 eV": 0.27}, "shares_at_the_fermi_level_percent": {"In 5p": 16, "Au 5d": 12, "In 5s": 7, "Ag 4d": 7, "the rest": 57}, "states_at_the_fermi_level_per_eV_per_atom_of_its_element": {"Ag 4d": 0.038, "Au 5d": 0.087, "In 5s": 0.16, "In 5p": 0.34}}, "structure": {"cell": {"a": 19.161, "b": 3.024, "c": 4.957, "beta": 92.89}, "sites": [["Ag", "4i", 0.1273, 0, 0.3768], ["Ag", "4i", 0.3733, 0, 0.1221], ["Au", "2a", 0, 0, 0], ["Au", "4i", 0.2498, 0, 0.7503], ["In", "2d", 0, 0.5, 0.5]], "relaxed_in": "r²SCAN", "starting_structure": "a calculated one from the Alexandria database"}, "ground_state": {"method": "r²SCAN", "program": "our DFT code", "energy_above_hull_meV_per_atom": 54, "magnetic_order": "none"}, "notes_on_the_results": {"notes": ["Within 1.5 eV of the Fermi level the density of states, per eV and atom and averaged over about 0.1 eV, is highest (0.31) at the lower end of that range. Within 1.5 eV of the Fermi level it is lowest (0.25) at −1.30 eV.", "The rest of the states lies in shells that aren't named, such as most elements' outer s, or in no orbital, as between the atoms. At the Fermi level it is so large that the named shells are a poor description. Most metals' empty p shells aren't projected on, so their neighbours' counts and shares take in part of that weight."]}, "run_times": {"this_property": ["Our DFT code, r²SCAN single point with density of states (8 atoms, 1,008 k-points, 6,292-point k-mesh for the density of states): 60 s on 16 vCPUs (AMD EPYC)."]}}